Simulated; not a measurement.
{"formula": "Np2O3Cl4", "space_group": "P-1", "property": "refractive index and optical absorption", "method": {"name": "r²SCAN+rVV10 by independent particles, moved to HSE06's gap, without excitons, local fields, phonons or spin–orbit coupling", "program": "dft", "known_error": "We have no test on magnets, and in our tests on 54 other crystals with direct gaps over 1.2 eV, it missed the refractive index measured below the gap by 3% on average."}, "notes": ["Spin–orbit coupling, which is left out, splits a partly filled f shell, and may change the gap and this spectrum markedly.", "The onsets share the error of HSE06's gap. We have no test on such magnets, and in our tests on four magnetic dioxides of actinides HSE06 missed the measured gap by 0.3 eV on average.", "The remaining notes are on the crystal's structure and ground state.", "A partly filled 5f shell has several states in r²SCAN, and a calculation can end in one that is up to 0.1 eV per atom above the lowest, with another gap and another ranking of the magnetic orders.", "The ground state's moments on neptunium are the spins alone, without the orbital moments that spin–orbit coupling brings. The real moments on neptunium, and their order, may be quite different, or they may vanish.", "r²SCAN puts the filled 5f levels of neptunium too high and the empty ones too low, so the real gap may be much wider than r²SCAN's, as it was by 1.5 to 2 eV in our tests of three dioxides.", "With spin–orbit coupling a gap in r²SCAN+rVV10 is usually too narrow, so it needn't be nearer the real one than the gap without.", "r²SCAN+rVV10 can choose the wrong magnetic order, or give one to a crystal that really has none."], "caution": "Some of these results are doubtful; see the notes after them.", "structure": {"cell": {"a": 4.044, "b": 7.304, "c": 6.826, "alpha": 108.06, "beta": 82.89, "gamma": 95.24}, "sites": [["Np", "2i", 0.0265, 0.1931, 0.8324], ["O", "1a", 0, 0, 0], ["O", "2i", 0.4826, 0.7792, 0.1408], ["Cl", "2i", 0.0502, 0.5503, 0.7818], ["Cl", "2i", 0.2409, 0.1549, 0.4283]], "relaxed_in": "r²SCAN+rVV10", "starting_structure": "a calculated one from the Alexandria database"}, "values": {"refractive_index_at_long_wavelengths": 2.21, "electronic_permittivity": 4.9, "refractive_index_at_589_nm": 2.38, "refractive_index_at_589_nm_by_polarisation": {"at 17° from c": 2.34, "at 29° from a": 2.37, "at 23° from b": 2.44}, "birefringence_at_long_wavelengths": 0.076, "birefringence_at_589_nm": 0.099, "abbe_number": null, "onset_of_direct_absorption_at_1_per_μm_eV": 2.53, "onset_above_band_gap_eV": 0.12, "onset_of_direct_absorption_at_10_per_μm_eV": 3.18, "direct_absorption_at_589_nm_per_μm": 0, "efficiency_of_an_ideal_solar_cell_0.5_μm_thick_by_direct_absorption_percent": 11.0}, "ground_state": {"method": "r²SCAN+rVV10", "program": "dft", "energy_above_hull_meV_per_atom": 61, "magnetic_order": "antiferromagnetic"}, "notes_on_the_results": {"notes": ["Every transition is moved up by 1.40 eV, which makes the least direct gap 2.53 eV, as in HSE06. The band gap in HSE06 is 2.41 eV, and without phonons nothing is absorbed between the two.", "The transition across r²SCAN+rVV10's least direct gap is weak: its Kane energy 2|p|²/m is 0.05 eV, as a mean over polarisations. No transition at that point up to 3.0 eV higher has a mean Kane energy of 1 eV.", "Some polarisation reaches 1 per μm at 2.53 eV, and at 2.68 eV all of them do, a spread of 0.14 eV. The first polarisation lies at 33° from b and the last at 16° from c, 86° apart.", "Up to 10 eV, the mean ε₂, smoothed by 0.1 eV, has peaks of 4.4 at 4.1 eV and 3.3 at 6.8 eV.", "The mean index rises by 0.3127 from 656 to 486 nm, for an Abbe number of 4.4, which doesn't count, since the crystal absorbs at or near those wavelengths.", "Sunlight (AM1.5G) offers 7.3 mA/cm² above the band gap of 2.41 eV, of which a film 500 nm thick on a mirror, with no reflection at its front, absorbs 5.7 by direct transitions. With only the radiative loss of a perfect absorber with that gap, a film's efficiency would be 11.0%. That is as uncertain as the absorption near the edge.", "The shift exceeds the gap that it corrects, so the strength of the absorption near the edge is uncertain. Where that absorption is strong, the index is uncertain too, even at long wavelengths. In a magnet one shift for all transitions is crude, and those within an ion's own shell, which colour many such crystals, are missing. With Np, spin–orbit coupling could lower the edge by anything from almost nothing to about 1.2 eV, and no value from this spectrum is corrected for that. If p, d or f levels of Np form a band edge, spin–orbit coupling mixes them, which can brighten a weak or forbidden transition, though not one that parity forbids, and can shrink the spread between polarisations. r²SCAN+rVV10 misplaces the f levels of Np, so the transitions from or to them are unreliable.", "The remaining notes are on the crystal's structure and ground state.", "The crystal's relaxation moved far from the starting structure.", "The crystal's strongest bonds, judged by their lengths, formed layers before its relaxation, and now form a three-dimensional network."]}, "run_times": {"this_property": ["HSE06 single point with band energies, 2 runs (18 atoms, 3×3×3 k-mesh, bands at 8 k-points, spin-polarised): 20 to 21 min each on 16 vCPUs (Intel Xeon).", "PBEsol+U single point, 2 runs (18 atoms, 8 k-points, spin-polarised): 32 to 47 s each on 4 vCPUs (Intel Xeon).", "PBEsol+U search for the lowest filling of the orbitals (18 atoms, 8 k-points, spin-polarised, light settings): 2.3 min on 4 vCPUs (Intel Xeon).", "r²SCAN+rVV10 single point with independent-particle optics, 2 runs (18 atoms, 120 k-points, spin-polarised): 2.4 min (1 k-point for the optics, 74 empty bands) and 16 min (121 empty bands, k·p interpolation between the k-points) on 16 vCPUs.", "Together these used 16 vCPU-hours."]}}